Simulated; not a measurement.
{"film": "amorphous Al₂O₃", "guest": "Rh", "charge": "+1", "method": "Plane-wave PAW DFT in our DFT code, at Γ, in fixed periodic cells with one added atom of the guest. Many starts were proposed by a learned potential, and r²SCAN found every structure here, with a cutoff of 330 eV, coarse grids and a held total spin. Energies are single points at those structures, with a free spin and the program's search for lower electronic states, in r²SCAN, r²SCAN+rVV10 and PBEsol at 570 eV, and in HSE06 and DD-PBE0 at 510 eV. (The cutoffs are smooth, and the program's warnings quote their upper ends, 10% higher.) Another method may prefer another site, spin or path than r²SCAN's. DD-PBE0 is PBE0 with 1/ε∞ of exact exchange, here 0.36. A full shell with a wide gap was tested for a magnetic state only in r²SCAN. There is no spin–orbit coupling, and no thermal or zero-point term. A cell's highest filled and lowest empty Kohn–Sham levels are given where they lie at the guest, shifted for its images, which can put them outside the gap.", "cells": "The film is modelled by 6 periodic cells, with no surface, which were chosen from 8 for a low energy and a wide gap. First the learned potential PET-MAD-S 1.6 quenched them from the melt at a median rate of about 60 K/ps, with springs to keep hot anions from pairing. r²SCAN, in an earlier build of our DFT code, then aged each by keeping whichever of over 100 local disturbances lowered it, and r²SCAN+rVV10 relaxed it to zero stress. This record uses 4 of them.", "check_against_measurements": "This film and charge haven't been checked. In the method's main check, which it missed, singly charged ions' barriers in SiO₂ and As₂Se₃ were about a quarter too low. Six looser comparisons were from 56% too low to 31% too high, and four disputed or doubtful measurements were missed by factors of 2 to 9.", "known_errors": "Cells' barriers scatter by a median 21% of their mean. A missed chain leaves a barrier too high, and a missed site too low. Searched twice as hard from another seed, 11 barriers under 2.8 eV moved by a mean of 7% (37% at worst). Higher ones are usually too high: 11 moved by a mean of 12% (39% at worst), mostly downwards. The RPA, at r²SCAN's structures, differed from 113 full shells' barriers by a mean of 4%, and VASP's r²SCAN from 14 barriers by 1%. In cells four times as large, 9 barriers at charge +1 moved by a mean of 1.4%, and 3 other saddles weren't found again. Real films have rarer and deeper traps, and other defects, than a few small cells do.", "film_alone": {"atoms_in_a_cell": {"Al": 44, "O": 66}, "density_g_per_cm3": 3.18, "r²SCAN_permittivity_at_Γ_as_a_median_of_three_cells": {"static": 7.99, "optical": 2.79}, "gap_at_Γ_eV": {"r²SCAN": 4.46, "r²SCAN+rVV10": 4.38, "PBEsol": 3.7, "HSE06": 5.53, "DD-PBE0": 7.41}}, "definitions": "A cell's barrier is the highest top on the lowest chain of hops found that takes the guest from its lowest site to a site at least 10 Å away, and counts from the lowest site. The search, in r²SCAN, pulled the guest from the low sites in many directions, ran elastic bands between some of them, converged the saddles that mattered, and relaxed to both sides of each. The other methods were run only at the first site and r²SCAN's one or two highest tops, so they can miss their own highest. It's that atom's own barrier, with no field and no other defect. The charge is the whole cell's, and the barrier has no correction for its images. The film's strain energy is that of its atoms as they stand, with the guest taken away, over the untouched film. Its lasting change compares the last site with the first, each emptied and relaxed. Two of the film's atoms count as bonded up to 0.33 Å over their covalent radii's sum, unless both are Si, Ge, B or P and they share two or more N, O or C neighbours. A bond is listed as broken or made only if their distance also changes by over 0.5 Å, and a metal's contacts with metals, Si or Ge aren't listed.", "this_charge's_mean_energy_over_the_stablest_at_mid-gap_eV": {"r²SCAN": 0.0, "HSE06": 0.04}, "methods_spread_percent_of_r²SCAN's": 7, "methods_agree_on_the_cells'_order": false, "rates": {"about": "log₁₀ of the rate a second of such a move, from each method's mean barrier, with an assumed prefactor of 10¹³ a second, no field, and the film and the charge unchanged. An error of 0.2 eV is 1.5 powers of ten at 400 °C.", "100 °C": {"r²SCAN": -25.1, "r²SCAN+rVV10": -25.1, "PBEsol": -22.9, "HSE06": -24.8, "DD-PBE0": -25.8, "r²SCAN's_slowest_and_fastest_cells": [-26.6, -22.2]}, "400 °C": {"r²SCAN": -8.1, "r²SCAN+rVV10": -8.1, "PBEsol": -6.9, "HSE06": -8.0, "DD-PBE0": -8.5, "r²SCAN's_slowest_and_fastest_cells": [-8.9, -6.5]}}, "by_cell": {"cell 1": {"search": "16 paths that a learned potential proposed, 358 pulls and 23 bands met 141 sites and 53 converged saddles, in 12,262 force calls, of which the last 4,894 gained little or nothing.", "r²SCAN": {"lowest_site": {"film's_bonds_changed": {"broken": {"Al–O": 1}}, "neighbours_Å": "O 2.03, O 2.03, O 2.08, O 2.15, Al 2.35", "guest's_Bader_charge_e": 0.34, "cell's_moment_μB": 0, "highest_filled_level": {"over_the_film's_valence_edge_eV": 1.08, "share_on_the_guest": 0.73}, "lowest_empty_level": {"over_the_film's_valence_edge_eV": 3.69, "share_on_the_guest": 0.6}, "film's_strain_energy_eV": 1.79, "atoms_within_3.6_Å_of_the_guest_xyz": "O -1.80 0.51 0.78; O 1.90 -0.49 -0.49; O 0.98 1.82 0.23; O -0.49 -2.03 -0.53; Al 0.05 -0.34 2.32; Al 1.39 -2.19 -0.65; Al 2.56 0.95 0.33; O -1.25 2.33 -1.19; Al 0.55 2.56 -1.34; O 0.55 1.34 -2.61; O -2.17 -0.11 -2.14; Al -1.82 -1.89 -1.73; Al -2.14 2.22 0.61; O -0.85 -1.98 2.32; O 0.66 1.48 2.81; Al -0.59 -3.10 0.97; O 1.30 -2.91 0.94; Al -3.30 -0.36 0.50; Al -1.24 1.25 -2.89; O 1.70 -0.89 2.78; Al 0.67 3.00 1.77"}, "highest_top": {"distance_from_the_lowest_site_Å": 9.2, "film's_bonds_changed_since_then": {"broken": {"Al–O": 4}, "made": {"Al–O": 6}}, "neighbours_Å": "O 1.93, O 2.02, O 2.36", "guest's_Bader_charge_e": 0.45, "cell's_moment_μB": 0.0, "guest's_Hirshfeld_moment_μB": 0.02, "highest_filled_level": {"over_the_film's_valence_edge_eV": 1.29, "share_on_the_guest": 0.68}, "lowest_empty_level": {"over_the_film's_valence_edge_eV": 2.78, "share_on_the_guest": 0.7}, "film's_strain_energy_eV": 3.24, "atoms_within_3.6_Å_of_the_guest_xyz": "O -1.64 1.03 -0.03; O 0.87 -1.83 0.04; O 0.32 2.34 0.02; Al -0.67 1.93 -1.52; O -1.63 -1.80 -1.17; Al -0.96 2.19 1.35; Al 0.90 -2.11 -1.70; Al 1.68 -1.91 1.60; O -1.22 0.70 -2.69; O 1.63 -0.53 2.74; O 0.25 -1.21 -3.10; O -1.11 1.31 2.89; Al -1.69 -0.98 -2.77; Al -3.38 1.16 0.13"}, "hops": [{"top_eV": 2.47, "neighbours_at_the_top_Å": "O 2.05, O 2.18, O 2.20, O 2.36, Al 2.42, O 2.46, Al 2.58, Al 2.68", "next_site_eV": 2.2, "neighbours_there_Å": "O 2.06, O 2.09, O 2.12, O 2.12, Al 2.54, Al 2.69", "guest_moves_Å": 2.8, "film's_largest_move_Å": 0.6, "lesser_sites_passed": 2}, {"top_eV": 2.85, "neighbours_at_the_top_Å": "O 2.04, O 2.09, O 2.21, O 2.26, Al 2.27, Al 2.38, O 2.53", "next_site_eV": 0.7, "neighbours_there_Å": "O 2.02, O 2.06, O 2.25, Al 2.38, O 2.46, Al 2.62, Al 3.18", "guest_moves_Å": 3.3, "film's_largest_move_Å": 0.7, "lesser_sites_passed": 2}, {"top_eV": 2.69, "neighbours_at_the_top_Å": "O 2.01, O 2.07, O 2.28, O 2.29, Al 2.32", "next_site_eV": 2.25, "neighbours_there_Å": "O 2.03, O 2.09, O 2.21, O 2.61, Al 2.83", "guest_moves_Å": 1.5, "film's_largest_move_Å": 2.2, "lesser_sites_passed": 2}, {"top_eV": 2.63, "neighbours_at_the_top_Å": "O 2.02, O 2.04, O 2.60, O 2.62, Al 2.99", "next_site_eV": 1.97, "neighbours_there_Å": "O 1.98, O 2.04, O 2.18, O 2.19", "guest_moves_Å": 1.6, "film's_largest_move_Å": 0.6, "lesser_sites_passed": 1}, {"top_eV": 2.93, "neighbours_at_the_top_Å": "O 1.93, O 2.02, O 2.36", "next_site_eV": 2.26, "neighbours_there_Å": "O 2.03, O 2.06, O 2.09, Al 2.49", "guest_moves_Å": 1.6, "film's_largest_move_Å": 1.3, "lesser_sites_passed": 1}, {"top_eV": 2.7, "neighbours_at_the_top_Å": "O 2.05, O 2.22, O 2.25", "next_site_eV": 2.63, "neighbours_there_Å": "O 2.04, O 2.06, O 2.12, O 2.52", "guest_moves_Å": 2.1, "film's_largest_move_Å": 0.8, "lesser_sites_passed": 3}], "film's_bonds_changed_at_the_end": {"broken": {"Al–O": 3}, "made": {"Al–O": 4}}, "lasting_change_in_the_film_eV": 1.96}}, "cell 2": {"search": "10 paths that a learned potential proposed, 809 pulls and 29 bands met 203 sites and 53 converged saddles, in 23,319 force calls, of which the last 5,174 gained little or nothing. It had gone on from a lower site that was found after it first ended.", "r²SCAN": {"lowest_site": {"film's_bonds_changed": {"broken": {"Al–O": 11}, "made": {"Al–O": 9}}, "neighbours_Å": "O 2.07, O 2.12, O 2.35, O 2.49, Al 2.84", "guest's_Bader_charge_e": 0.57, "cell's_moment_μB": 2.0, "guest's_Hirshfeld_moment_μB": 1.63, "highest_filled_level": {"over_the_film's_valence_edge_eV": 1.81, "share_on_the_guest": 0.79}, "lowest_empty_level": {"over_the_film's_valence_edge_eV": 3.27, "share_on_the_guest": 0.72}, "film's_strain_energy_eV": 1.64, "atoms_within_3.6_Å_of_the_guest_xyz": "O -0.07 -1.52 1.40; O 0.16 1.97 -0.77; O 0.97 -1.69 -1.33; O -2.10 0.22 -1.33; Al 0.69 0.79 2.64; Al 1.85 2.16 -0.22; O 1.61 1.93 1.57; O 0.33 0.29 -3.13; O -2.72 -1.07 1.29; Al -1.46 -1.39 2.52; O 3.15 0.87 -0.43; O -0.99 0.26 3.15; Al 0.37 2.06 -2.57; Al 1.47 -1.01 -2.82; Al 1.27 -2.11 2.32; Al -1.47 0.06 -3.05; Al -2.23 2.17 -1.37; Al -3.34 -0.75 -0.42; Al 0.51 -3.30 -1.02; O 1.86 -0.46 3.00"}, "highest_top": {"distance_from_the_lowest_site_Å": 10.2, "film's_bonds_changed_since_then": {"broken": {"Al–O": 2}, "made": {"Al–O": 3}}, "neighbours_Å": "O 2.16, O 2.23, O 2.31, Al 2.41, O 2.45, O 2.55, Al 2.64", "guest's_Bader_charge_e": 0.46, "cell's_moment_μB": 2.0, "guest's_Hirshfeld_moment_μB": 1.62, "highest_filled_level": {"over_the_film's_valence_edge_eV": 0.22, "share_on_the_guest": 0.57}, "lowest_empty_level": {"over_the_film's_valence_edge_eV": 1.93, "share_on_the_guest": 0.76}, "film's_strain_energy_eV": 2.04, "atoms_within_3.6_Å_of_the_guest_xyz": "O -0.31 1.87 1.03; O 0.71 -2.08 0.40; O 2.05 -0.07 -1.05; Al -0.16 2.29 -0.75; O -0.87 1.11 -2.01; O -2.17 -0.93 0.95; Al -1.11 -2.30 0.65; Al 1.53 -1.72 -1.35; O 0.11 -1.69 -2.39; Al -2.54 1.33 -1.44; Al 0.54 2.09 2.58; Al -2.15 2.35 1.21; O -3.02 -0.43 -1.57; Al 2.16 -2.26 1.55; Al 3.50 0.26 -0.07; O -1.76 3.00 -0.59; O -1.76 -2.92 -0.96; O 1.16 2.96 -1.55; O -3.30 1.32 0.24"}, "hops": [{"top_eV": 1.52, "top_is": "the highest point of a pull or a band, as no saddle converged", "neighbours_at_the_top_Å": "O 2.08, O 2.28, O 2.35, O 2.45, O 2.51, Al 2.60", "next_site_eV": 0.05, "neighbours_there_Å": "O 2.14, O 2.29, O 2.34, O 2.35, O 2.60", "guest_moves_Å": 0.6, "film's_largest_move_Å": 0.9}, {"top_eV": 2.82, "neighbours_at_the_top_Å": "O 2.00, O 2.01, O 2.23, Al 2.31", "next_site_eV": 1.32, "neighbours_there_Å": "O 2.12, O 2.15, O 2.57, O 2.64, O 2.65", "guest_moves_Å": 5.4, "film's_largest_move_Å": 0.4, "lesser_sites_passed": 5}, {"top_eV": 1.95, "neighbours_at_the_top_Å": "O 2.21, O 2.24, O 2.32, Al 2.41", "next_site_eV": 1.25, "neighbours_there_Å": "O 2.24, O 2.28, O 2.34, Al 2.40, O 2.46, Al 2.58, O 2.59", "guest_moves_Å": 3.4, "film's_largest_move_Å": 0.3, "lesser_sites_passed": 3}, {"top_eV": 2.41, "neighbours_at_the_top_Å": "O 2.16, O 2.28, O 2.31, O 2.32, O 2.33, Al 2.47, Al 2.54, Al 2.57", "next_site_eV": 1.67, "neighbours_there_Å": "O 2.10, O 2.19, O 2.26, O 2.43, O 2.46, Al 2.50", "guest_moves_Å": 2.3, "film's_largest_move_Å": 1.3, "lesser_sites_passed": 3}, {"top_eV": 2.23, "neighbours_at_the_top_Å": "O 2.03, O 2.06, Al 2.48, O 2.55", "next_site_eV": 1.78, "neighbours_there_Å": "O 2.19, O 2.23, O 2.26, O 2.44, O 2.47, Al 2.51, Al 2.62", "guest_moves_Å": 2.5, "film's_largest_move_Å": 0.3, "lesser_sites_passed": 1}, {"top_eV": 2.82, "neighbours_at_the_top_Å": "O 2.16, O 2.23, O 2.31, Al 2.41, O 2.45, O 2.55, Al 2.64", "next_site_eV": 1.67, "neighbours_there_Å": "O 2.14, O 2.22, O 2.23, O 2.24, Al 2.45, Al 3.20", "guest_moves_Å": 2.8, "film's_largest_move_Å": 1.3, "lesser_sites_passed": 4}], "film's_bonds_changed_at_the_end": {"broken": {"Al–O": 4}, "made": {"Al–O": 5}}, "lasting_change_in_the_film_eV": 0.11}}, "cell 3": {"search": "214 pulls and 10 bands met 92 sites and 18 converged saddles, in 5,629 force calls, of which the last 3,872 gained little or nothing.", "r²SCAN": {"lowest_site": {"film's_bonds_changed": {"broken": {"Al–O": 1}, "made": {"Al–O": 1}}, "neighbours_Å": "O 2.11, O 2.13, O 2.15, O 2.16, Al 2.54, Al 2.56", "guest's_Bader_charge_e": 0.36, "cell's_moment_μB": 0, "highest_filled_level": {"over_the_film's_valence_edge_eV": 1.86, "share_on_the_guest": 0.74}, "lowest_empty_level": {"over_the_film's_valence_edge_eV": 3.79, "share_on_the_guest": 0.59}, "film's_strain_energy_eV": 1.9, "atoms_within_3.6_Å_of_the_guest_xyz": "O -0.03 -2.05 0.48; O -0.30 2.10 0.04; O -1.98 -0.40 0.73; O 1.94 0.46 -0.84; Al -1.90 1.53 0.70; Al 2.35 0.00 1.00; O -1.97 -0.72 -1.86; O 1.43 -0.40 2.48; O 0.75 -1.98 -2.07; Al 2.06 -0.84 -2.10; Al -1.55 -2.21 1.47; Al 0.84 2.83 1.09; O -1.41 1.52 2.48; Al 0.11 0.76 3.21; Al 0.21 -3.25 -0.80; O -2.64 1.83 -0.95; Al -0.86 -1.76 -2.76; Al -3.11 -1.26 -0.58; Al 2.08 2.27 -1.54; O 0.72 2.03 -2.72; O 3.07 -1.53 0.50; Al -2.38 0.88 -2.38; O 1.17 2.07 2.61"}, "highest_top": {"distance_from_the_lowest_site_Å": 9.7, "film's_bonds_changed_since_then": {"broken": {"Al–O": 1}, "made": {"Al–O": 1}}, "neighbours_Å": "O 2.05, O 2.11, O 2.30, O 2.39, Al 2.47, Al 2.50, O 2.52", "guest's_Bader_charge_e": 0.34, "cell's_moment_μB": 0.0, "guest's_Hirshfeld_moment_μB": 0.02, "highest_filled_level": {"over_the_film's_valence_edge_eV": 1.17, "share_on_the_guest": 0.7}, "lowest_empty_level": {"over_the_film's_valence_edge_eV": 2.69, "share_on_the_guest": 0.67}, "film's_strain_energy_eV": 1.6, "atoms_within_3.6_Å_of_the_guest_xyz": "O 0.29 2.02 0.17; O 1.47 0.12 -1.51; O -1.58 -0.60 1.55; O -1.17 -1.71 -1.19; Al 0.40 -1.23 -2.11; Al -1.14 -2.13 0.63; O 0.60 -2.24 0.99; Al 1.16 1.52 1.80; O 1.20 -0.12 2.59; Al 1.96 1.89 -1.00; Al -1.41 2.58 0.26; Al -0.55 -0.11 3.08; O 2.62 1.60 0.71; O -2.77 1.49 0.45; Al 2.13 -2.43 0.01; O -0.42 1.71 2.74; O 1.22 -2.70 -1.58"}, "hops": [{"top_eV": 1.13, "neighbours_at_the_top_Å": "O 2.01, O 2.03, O 2.09, O 2.49, O 2.56, Al 2.59", "next_site_eV": 0.34, "neighbours_there_Å": "O 1.99, O 2.04, O 2.07, O 2.24, Al 2.44", "guest_moves_Å": 3.0, "film's_largest_move_Å": 1.0, "lesser_sites_passed": 3}, {"top_eV": 2.15, "top_is": "the highest point of a pull or a band, as no saddle converged", "neighbours_at_the_top_Å": "O 1.96, O 2.05, O 2.07, Al 2.50, O 2.55", "next_site_eV": 1.55, "neighbours_there_Å": "O 1.94, O 2.02, O 2.06, Al 2.36", "guest_moves_Å": 1.5, "film's_largest_move_Å": 1.2}, {"top_eV": 2.44, "neighbours_at_the_top_Å": "O 2.01, O 2.10, O 2.16, O 2.27, O 2.47, Al 2.48, Al 2.48", "next_site_eV": 0.57, "neighbours_there_Å": "O 1.98, O 2.11, O 2.11, O 2.27", "guest_moves_Å": 2.6, "film's_largest_move_Å": 0.5, "lesser_sites_passed": 2}, {"top_eV": 1.04, "neighbours_at_the_top_Å": "O 2.04, O 2.38, O 2.56, Al 2.65, Al 2.89, Al 2.94", "next_site_eV": 0.73, "neighbours_there_Å": "O 2.11, O 2.12, O 2.14, O 2.26", "guest_moves_Å": 2.8, "film's_largest_move_Å": 0.7, "lesser_sites_passed": 4}, {"top_eV": 2.16, "neighbours_at_the_top_Å": "O 2.04, O 2.06, O 2.10, Al 2.53", "next_site_eV": 1.57, "neighbours_there_Å": "O 2.01, O 2.09, O 2.19, O 2.41, Al 2.54, Al 3.21", "guest_moves_Å": 1.7, "film's_largest_move_Å": 0.3, "lesser_sites_passed": 1}, {"top_eV": 2.61, "neighbours_at_the_top_Å": "O 2.05, O 2.11, O 2.30, O 2.39, Al 2.47, Al 2.50, O 2.52", "next_site_eV": 0.93, "neighbours_there_Å": "O 2.00, O 2.08, O 2.13, O 2.19, Al 2.50", "guest_moves_Å": 2.5, "film's_largest_move_Å": 0.7}], "film's_bonds_changed_at_the_end": {"broken": {"Al–O": 2}, "made": {"Al–O": 2}}, "lasting_change_in_the_film_eV": 0.0}}, "cell 4": {"search": "14 paths that a learned potential proposed, 746 pulls and 32 bands met 329 sites and 106 converged saddles, in 25,041 force calls, of which the last 5,226 gained little or nothing.", "r²SCAN": {"first_site": {"film's_bonds_changed": {"broken": {"Al–O": 2}}, "neighbours_Å": "O 2.05, O 2.10, O 2.11, O 2.13, Al 2.44", "guest's_Bader_charge_e": 0.34, "cell's_moment_μB": 0, "highest_filled_level": {"over_the_film's_valence_edge_eV": 1.4, "share_on_the_guest": 0.72}, "lowest_empty_level": {"over_the_film's_valence_edge_eV": 3.43, "share_on_the_guest": 0.63}, "film's_strain_energy_eV": 2.31, "atoms_within_3.6_Å_of_the_guest_xyz": "O 0.77 0.97 1.63; O 1.75 -0.35 -1.11; O -1.34 -0.56 1.54; O -0.85 -0.18 -1.95; Al 1.36 -1.84 0.84; Al 0.80 -0.51 -2.67; Al -0.03 -0.09 2.84; Al -2.82 0.24 1.10; Al 2.33 1.27 -1.49; O -0.06 -3.02 0.47; O 2.69 -0.76 1.39; O 1.74 2.62 -0.50; Al -2.61 -0.15 -1.85; O 0.38 -1.86 2.60; Al 1.19 2.81 1.28; Al -1.24 -2.58 1.90; O -0.66 3.43 -0.13; O -3.45 -0.57 -0.33; O -2.74 1.97 1.09; O 0.38 -2.38 -2.65; Al 2.48 0.58 2.53"}, "highest_top": {"distance_from_the_lowest_site_Å": 8.7, "film's_bonds_changed_since_then": {"broken": {"Al–O": 2}, "made": {"Al–O": 2}}, "neighbours_Å": "O 2.00, O 2.05, O 2.15, O 2.28, Al 2.30, O 2.58", "guest's_Bader_charge_e": 0.25, "cell's_moment_μB": 0, "highest_filled_level": {"over_the_film's_valence_edge_eV": 0.24, "share_on_the_guest": 0.72}, "lowest_empty_level": {"over_the_film's_valence_edge_eV": 2.23, "share_on_the_guest": 0.6}, "film's_strain_energy_eV": 3.4, "atoms_within_3.6_Å_of_the_guest_xyz": "O -0.27 0.36 1.95; O 0.38 -0.58 -1.93; O -2.12 -0.31 0.18; O 1.40 1.79 0.23; Al 1.00 -1.74 1.13; Al 0.17 1.98 1.53; O -1.03 1.60 -1.74; Al 0.61 2.31 -1.32; O 0.42 -2.75 -0.23; Al -2.02 0.00 1.99; Al -1.10 0.09 -2.69; O -1.29 2.64 0.74; Al -0.41 -2.42 -1.79; Al -2.25 2.01 -0.56; O -1.91 -1.44 -2.19; O 2.62 -1.24 1.46; Al 1.86 -1.20 -2.71; Al -3.08 -1.43 -0.86; O 0.30 -2.48 2.49"}, "hops": [{"top_eV": 1.97, "neighbours_at_the_top_Å": "O 2.02, O 2.03, O 2.24, Al 2.29, O 2.35", "next_site_eV": 1.18, "neighbours_there_Å": "O 2.00, O 2.13, O 2.27, O 2.29, Al 2.44, Al 2.46", "guest_moves_Å": 4.9, "film's_largest_move_Å": 0.9, "lesser_sites_passed": 8}, {"top_eV": 2.62, "neighbours_at_the_top_Å": "O 2.02, O 2.23, O 2.27, O 2.31, O 2.31, Al 2.37, Al 2.45, Al 2.53", "next_site_eV": 1.49, "neighbours_there_Å": "O 2.04, O 2.08, O 2.09, O 2.29, Al 3.04", "guest_moves_Å": 3.9, "film's_largest_move_Å": 1.3, "lesser_sites_passed": 5}, {"top_eV": 2.23, "neighbours_at_the_top_Å": "O 2.04, O 2.08, O 2.16, O 2.28", "next_site_eV": 1.17, "neighbours_there_Å": "O 2.06, O 2.08, O 2.16, O 2.19, Al 2.39, Al 2.59, O 2.63", "guest_moves_Å": 0.6, "film's_largest_move_Å": 1.4}, {"top_eV": 2.03, "top_is": "the highest point of a pull or a band, as no saddle converged", "neighbours_at_the_top_Å": "O 2.05, O 2.07, O 2.13, O 2.24, Al 2.38, Al 2.48", "next_site_eV": 0.94, "neighbours_there_Å": "O 2.03, O 2.07, O 2.10, O 2.15, Al 2.41, O 2.61", "guest_moves_Å": 0.9, "film's_largest_move_Å": 1.1, "lesser_sites_passed": 6}, {"top_eV": 2.67, "neighbours_at_the_top_Å": "O 1.98, O 2.00, O 2.10, Al 2.33, O 2.61, O 2.66, Al 2.79", "next_site_eV": 1.79, "neighbours_there_Å": "O 2.00, O 2.07, O 2.08, O 2.28, Al 2.29, O 2.61", "guest_moves_Å": 3.8, "film's_largest_move_Å": 1.0, "lesser_sites_passed": 3}, {"top_eV": 2.93, "neighbours_at_the_top_Å": "O 2.00, O 2.05, O 2.15, O 2.28, Al 2.30, O 2.58", "next_site_eV": 1.38, "neighbours_there_Å": "O 2.03, O 2.06, O 2.07, O 2.25, Al 2.35, Al 2.48, O 2.54", "guest_moves_Å": 2.9, "film's_largest_move_Å": 1.7, "lesser_sites_passed": 3}], "film's_bonds_changed_at_the_end": {"broken": {"Al–O": 2}, "made": {"Al–O": 4}}, "lasting_change_in_the_film_eV": 0.0}}}, "doubts": ["Some of these results are doubtful; see the notes after them."], "notes_on_the_results": {"doubts": ["At the highest top in cell 1, the state in HSE06 and DD-PBE0 has a moment of about 2 μB, but the structure was found with 0.", "In cell 1 the guest leaves the film damaged, so a lower way probably exists, which may be a collective one.", "In cell 4 a clearly lower chain also goes 10 Å, but was followed only as far as a shallow site, so the barrier may be too high.", "In the single step over the highest top in cell 4, one of the film's atoms moves 1.5 Å, and the guest only 0.1 Å. That may be what frees the guest, or a lower chain may avoid it."]}, "run_times": ["further relaxations at one charge, in r²SCAN at the searches' cutoff, in our DFT code, 4 runs (111 atoms): 62 to 116 s each on one H200.", "a stretch of the search for hops, in r²SCAN at the searches' cutoff, in our DFT code, 7 runs (111 atoms): 411 to 989 s each on one H200.", "searches for saddles and their ends with a learned potential, and not DFT, 8 runs (111 atoms): 191 to 681 s each on one shared H100.", "saddles from proposed paths, in r²SCAN at the searches' cutoff, in our DFT code, 3 runs (111 atoms): 126 to 259 s each on one H200.", "bands that could complete a lower chain, in r²SCAN at the searches' cutoff, in our DFT code, 4 runs (111 atoms): 41 to 68 s each on one H100.", "single points in r²SCAN, with the search for lower states, in our DFT code, 16 runs (110 to 111 atoms): 38 to 1,121 s each on 8 vCPUs (AMD EPYC, AMD EPYC 9755, Intel Xeon, Intel Xeon Platinum 8488C).", "single points in r²SCAN, then r²SCAN+rVV10, then PBEsol, with the search for lower states, in our DFT code, 11 runs (111 atoms): 145 to 864 s each on 8 vCPUs (AMD EPYC, AMD EPYC 9755, Intel Xeon).", "single points in HSE06, then DD-PBE0, with the search for lower states, in our DFT code, 7 runs (111 atoms): 30 to 62 s each on one H200.", "relaxations of the film with the guest taken out, in r²SCAN at the searches' cutoff, in our DFT code, 5 runs (110 atoms): 72 to 397 s each on 4 vCPUs (AMD EPYC, AMD EPYC 9755).", "a stretch of the search for hops, in r²SCAN at the searches' cutoff, in our DFT code, 4 runs (111 atoms): 468 to 3,090 s each on one H100.", "saddles from proposed paths, in r²SCAN at the searches' cutoff, in our DFT code (111 atoms): 95 s on one H100.", "single points in HSE06, then DD-PBE0, with the search for lower states, in our DFT code, 4 runs (111 atoms): 32 to 55 s each on one H100."]}